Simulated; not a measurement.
{"material": "amorphous Fe₈₃P₁₇", "nominal_atomic_percent": {"Fe": 83.0, "P": 17.0}, "how_its_cells_were_made": "The learned potential PET-OMat-S 1.0 cooled 4 melts of about 100 atoms (starting temperature 1300 to 1600 K) at 15 to 18 K/ps, with its pressure corrected to DFT's, to 45% of their starting temperature, and then to 300 K in a few ps. VASP, in r²SCAN at one k-point, with collinear spin from a ferromagnetic start, then relaxed each glass's atoms and volume at 0 K. So fast a quench leaves more disorder than a real glass has, and the composition may really crystallise or unmix.", "cell": "Number 2 of 4. One cell's values scatter about the glass's.", "atoms_in_the_cell": {"Fe": 81, "P": 16}, "structure": {"method": "A learned potential's quench, relaxed in r²SCAN by VASP.", "cubic_cell_side_angstrom": 10.5, "positions_angstrom": {"Fe": [[6.23, 0.78, 7.48], [7.54, 0.39, 5.56], [0.98, 1.57, 6.58], [2.62, 2.7, 8.27], [3.93, 5.19, 6.86], [7.81, 8.6, 5.2], [0.78, 1.25, 9.26], [7.86, 7.71, 2.56], [0.48, 3.6, 4.11], [5.91, 7.46, 4.14], [0.81, 6.45, 0.24], [10.28, 5.52, 5.45], [9.05, 1.05, 7.31], [0.96, 3.87, 9.75], [2.66, 8.12, 1.53], [3.72, 1.53, 2.84], [8.55, 10.08, 3.2], [6.42, 9.77, 1.71], [1.4, 1.45, 3.95], [2.89, 10.41, 5.25], [7.45, 2.77, 6.39], [6.16, 5.12, 5.69], [4.21, 5.5, 1.32], [7.73, 3.6, 1.48], [7.9, 9.28, 7.65], [9.53, 2.21, 2.58], [5.1, 1.06, 5.1], [5.84, 4.02, 0.12], [10.47, 0.31, 1.28], [4.6, 1.61, 9.17], [10.34, 4.31, 1.59], [4.35, 5.07, 4.11], [1.64, 6.69, 6.31], [6.99, 6.12, 0.29], [0.08, 8.21, 1.9], [2.46, 5.52, 8.78], [8.98, 0.21, 9.56], [2.68, 3.72, 3.01], [6.45, 4.75, 8.25], [6.33, 7.12, 6.92], [5.4, 9.27, 6.0], [5.57, 1.69, 0.97], [2.5, 10.23, 8.25], [3.86, 7.2, 5.41], [5.15, 3.01, 7.06], [8.11, 3.84, 4.11], [9.49, 1.48, 4.78], [1.24, 4.11, 6.94], [9.41, 7.49, 6.82], [7.96, 6.33, 4.87], [1.36, 2.3, 1.48], [7.34, 2.45, 9.29], [9.55, 7.88, 9.69], [10.49, 9.7, 8.0], [3.65, 7.84, 7.71], [3.53, 3.07, 0.48], [1.88, 8.37, 4.13], [5.27, 3.5, 2.53], [1.17, 9.28, 10.32], [3.09, 2.75, 5.35], [4.22, 9.23, 3.59], [9.63, 2.47, 0.11], [9.92, 9.8, 5.71], [5.02, 6.51, 9.34], [1.57, 6.13, 3.19], [4.3, 9.18, 10.02], [9.73, 3.09, 8.26], [6.58, 5.57, 2.68], [8.76, 4.67, 9.84], [8.42, 5.01, 6.93], [6.49, 0.11, 9.78], [1.26, 7.74, 8.42], [7.93, 1.11, 1.11], [9.5, 5.74, 3.19], [2.78, 0.71, 0.16], [10.44, 5.72, 8.28], [6.97, 8.32, 10.02], [5.34, 7.66, 1.39], [2.09, 10.22, 2.4], [10.02, 7.79, 4.33], [6.94, 1.71, 3.31]], "P": [[4.23, 10.14, 1.51], [0.21, 10.02, 3.55], [5.7, 3.17, 4.73], [2.91, 7.42, 9.97], [9.71, 3.29, 6.02], [6.33, 9.92, 3.94], [1.56, 8.94, 6.47], [8.57, 9.38, 0.9], [2.01, 4.68, 1.09], [9.13, 6.23, 1.08], [7.94, 6.6, 8.58], [3.78, 1.15, 6.98], [5.58, 9.04, 8.24], [3.81, 7.02, 3.09], [4.34, 4.13, 8.94], [2.26, 4.9, 5.06]]}}, "density": {"method": "The volume that VASP's r²SCAN gave after the learned potential's quench.", "known_error": "Against 31 measured amorphous metals it was 3% high on average, and its root-mean-square error in a change was 9%.", "g_per_cm3": 7.2}}